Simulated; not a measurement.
{"series": "Core levels of the products of the adsorption of the hydrides of C, N, O and F on bare 4H-SiC(11-20)", "what_changes": "the element", "about": "These values are gathered from the members' own records, and the series may have further members that aren't given here. A pair of members is compared in the methods that have both. The methods disagree on it if two put it in opposite orders, each by more than any stated margin, and it's otherwise too close to tell if one is within that margin. Signs are counted likewise. A percentage is null where the mean size is within the margin. Agreement between methods doesn't show that they're right.", "quantities": [{"quantity": "shift of the named atom's line from the free molecule's, in eV", "methods_and_checks": ["Plane-wave PAW DFT in VASP 6.6.1, as the difference of total energies with and without a core hole, corrected on a surface for the hole's periodic images. Each functional takes the same structure, which r²SCAN+rVV10 in our DFT code relaxed, mostly from a learned potential's proposal. Each element's binding energies are tied to one measured line, so the functionals' agreement on their size shows little, and it's their changes between members that test them. The runs have a frozen core, and on our test molecules r²SCAN's 2p shifts of Al, Si, P and S were on average 6 to 7% larger than all-electron PySCF's, by up to 0.6 eV, and some metals' were off by as large a share or more. A small shift whose initial- and final-state parts nearly cancel can be off by a larger one. A member with unlike atoms of an element gives the sort that its note names. Unless the quantity names an element, that atom can be of another element from one member to the next, as the one that binds comes first. Outside metals each face has its own zero, its vacuum level, so a change of binding energy between faces includes that of their potentials, and spectra wouldn't show it as it stands. Members can differ in their site and coverage, and their own records have the known errors."], "members": [{"member": "H2O", "note": "1s of O in OH, bonded to H, and to Si of the surface; counted from free H2O's O bonded to 2 H", "r²SCAN": -3.36, "HSE06": -3.43, "PBEsol": -3.32}, {"member": "HF", "note": "1s of F, bonded to Si of the surface; counted from free HF's F bonded to H", "r²SCAN": -3.7, "HSE06": -3.82, "PBEsol": -3.7}], "agreement": {"margin": 0.1, "all methods": {"on_each_member's_sign": {"agree": 2, "disagree": 0}, "on_each_pair's_order": {"agree": 1, "disagree": 0}}, "HSE06 against r²SCAN": {"on_each_member's_sign": {"agree": 2, "disagree": 0}, "on_each_pair's_order": {"agree": 1, "disagree": 0}, "mean_difference": -0.095, "mean_absolute_difference_as_percent_of_the_mean_size": 2.7, "mean_absolute_difference_in_changes_between_members_as_percent_of_their_mean_size": 14.7}, "PBEsol against r²SCAN": {"on_each_member's_sign": {"agree": 2, "disagree": 0}, "on_each_pair's_order": {"agree": 1, "disagree": 0}, "mean_difference": 0.02, "mean_absolute_difference_as_percent_of_the_mean_size": 0.6, "mean_absolute_difference_in_changes_between_members_as_percent_of_their_mean_size": 11.8}}}, {"quantity": "shift from the substrate's own line, of a surface atom that the species has changed, in eV", "methods_and_checks": ["Plane-wave PAW DFT in VASP 6.6.1, as the difference of total energies with and without a core hole, corrected on a surface for the hole's periodic images. Each functional takes the same structure, which r²SCAN+rVV10 in our DFT code relaxed, mostly from a learned potential's proposal. Each element's binding energies are tied to one measured line, so the functionals' agreement on their size shows little, and it's their changes between members that test them. The runs have a frozen core, and on our test molecules r²SCAN's 2p shifts of Al, Si, P and S were on average 6 to 7% larger than all-electron PySCF's, by up to 0.6 eV, and some metals' were off by as large a share or more. A small shift whose initial- and final-state parts nearly cancel can be off by a larger one. A member with unlike atoms of an element gives the sort that its note names. Unless the quantity names an element, that atom can be of another element from one member to the next, as the one that binds comes first. Outside metals each face has its own zero, its vacuum level, so a change of binding energy between faces includes that of their potentials, and spectra wouldn't show it as it stands. Members can differ in their site and coverage, and their own records have the known errors."], "members": [{"member": "H2O", "note": "2p3/2 of surface Si bonded to 3 C, and to O of the species", "r²SCAN": -0.19, "HSE06": -0.21, "PBEsol": -0.21}, {"member": "HF", "note": "2p3/2 of surface Si bonded to 3 C, and to F of the species", "r²SCAN": 0.44, "HSE06": 0.43, "PBEsol": 0.38}], "agreement": {"margin": 0.1, "all methods": {"on_each_member's_sign": {"agree": 2, "disagree": 0}, "on_each_pair's_order": {"agree": 1, "disagree": 0}}, "HSE06 against r²SCAN": {"on_each_member's_sign": {"agree": 2, "disagree": 0}, "on_each_pair's_order": {"agree": 1, "disagree": 0}, "mean_difference": -0.015, "mean_absolute_difference_as_percent_of_the_mean_size": 4.8, "mean_absolute_difference_in_changes_between_members_as_percent_of_their_mean_size": 1.6}, "PBEsol against r²SCAN": {"on_each_member's_sign": {"agree": 2, "disagree": 0}, "on_each_pair's_order": {"agree": 1, "disagree": 0}, "mean_difference": -0.04, "mean_absolute_difference_as_percent_of_the_mean_size": 12.7, "mean_absolute_difference_in_changes_between_members_as_percent_of_their_mean_size": 6.3}}}]}